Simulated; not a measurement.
{"formula": "In3Se", "space_group": "R-3m", "property": "orbital make-up of the electronic states", "method": {"name": "r²SCAN+rVV10, with Löwdin's projections of the states", "program": "our DFT code", "known_error": "In our tests on 61 crystals, our DFT code and VASP agreed within 0.05 eV on a centre and 1 point on a share nine times in ten, but another choice of orbitals often changes a share by 10 to 60% of itself, and typically moves a centre by 0.1 eV, or by 0.3 for an early metal's d and 0.7 for a metal's p."}, "notes": ["Our DFT code projects the states on free atoms' orbitals, made orthogonal by Löwdin's method, and our own script averages over energy, so counts and shares are approximate.", "A shell's centre is the mean energy of the middle 80% of its filled states, over all its element's atoms, and its marks are the means around their 10% and 90% points. Its count includes its share of the bonds, so a formally empty shell has one too.", "Energies are from the Fermi level, and states are counted down to −17 eV. A shell may have gaps between its marks, so its centre is a mean and needn't be a level. Weight in a distant band can pull a mark far out, and the centre too.", "Densities of states are of both spins, and are converged to about 5%, except beside narrow peaks and in dips. Those at the Fermi level are averaged over about 0.1 eV, so beside a steep edge they take in its tail.", "The rest of the states lies in shells that aren't named, such as most elements' outer s, or in no orbital, as between the atoms.", "These states are calculated without spin–orbit coupling, which would split In 5p and Se 4p."], "values": {"filled_shells": {"In 5s": {"electrons_per_atom": 1.3, "centre_eV": -5.03, "lower_mark_eV": -8.2, "upper_mark_eV": -1.2}, "In 5p": {"electrons_per_atom": 1.6, "centre_eV": null, "lower_mark_eV": null, "upper_mark_eV": -0.7}, "Se 4p": {"electrons_per_atom": 4.4, "centre_eV": -3.84, "lower_mark_eV": -6.6, "upper_mark_eV": -1.8}}, "states_at_the_fermi_level_per_eV_per_atom": 0.35, "mean_states_per_eV_per_atom_in_ranges_from_the_fermi_level": {"−1.5 to 0 eV": 0.31, "−0.3 to 0 eV": 0.37, "0 to 0.3 eV": 0.34, "0 to 1.5 eV": 0.42}, "shares_at_the_fermi_level_percent": {"In 5p": 57, "In 5s": 26, "Se 4p": 12, "the rest": 5}, "states_at_the_fermi_level_per_eV_per_atom_of_its_element": {"In 5s": 0.12, "In 5p": 0.27, "Se 4p": 0.17}}, "structure": {"cell": {"a": 3.943, "c": 23.281}, "sites": [["In", "3a", 0, 0, 0], ["In", "6c", 0, 0, 0.2441], ["Se", "3b", 0, 0, 0.5]], "relaxed_in": "r²SCAN+rVV10", "starting_structure": "a calculated one from the Alexandria database"}, "ground_state": {"method": "r²SCAN+rVV10", "program": "our DFT code", "energy_above_hull_meV_per_atom": 50, "magnetic_order": "none"}, "notes_on_the_results": {"notes": ["Part of In 5p lies far down, among the s bands, which pull its lower mark down to −10.2 eV, and can pull its centre too, which comes out at −3.90 eV, so neither is given as a value.", "Within 1.5 eV of the Fermi level the density of states, per eV and atom and averaged over about 0.1 eV, is highest (0.56) at the upper end of that range. Within 1.5 eV of the Fermi level it is lowest (0.28) at the lower end of that range."]}, "run_times": {"this_property": ["Our DFT code, r²SCAN+rVV10 single point with density of states (4 atoms, 11×11×11 k-mesh, 19×19×19 k-mesh for the density of states): 19 s on 16 vCPUs (AMD EPYC)."]}}